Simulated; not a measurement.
{"series": "Ca through sheets with O in place of one chalcogen of the upper face", "what_changes": "the sheet", "about": "These values are gathered from the members' own records, and the series may have further members that aren't given here. A pair of members is compared in the methods that have both. The methods disagree on it if two put it in opposite orders, each by more than any stated margin, and it's otherwise too close to tell if one is within that margin. Signs are counted likewise. A percentage is null where the mean size is within the margin. Agreement between methods doesn't show that they're right.", "quantities": [{"quantity": "the barrier for one neutral atom to pass through, from where it lands on the upper face (0 where it falls into the opening; a low one can hide a deep trap, as it leaves out the energy to get away), in eV", "methods_and_checks": ["Plane-wave PAW DFT in our DFT code, on a neutral, free-standing sheet. r²SCAN+rVV10 (in TaS₂ and NbS₂, rev-vdW-DF2) relaxed the minima and paths, which the learned potential PET-MAD-S 1.6 proposed, and the other functionals are single points at its structures. The barriers are unchecked, as we found no measured one for a metal's passage through a known opening. Against related measurements, mostly on supported sheets or bulk crystals, r²SCAN+rVV10 missed two of our marks. Taking a top under the free atom's energy plus 0.3 eV as passable, it gave 4 of 5 reported outcomes (3 of them inferred with DFT's help), but not the only one that was blocked, Au at bilayer silica. For K on graphene it gave a binding 46% (0.46 eV) stronger, and a height just over 7% lower, than those on graphite, against marks of 25% and 7%. It met our marks on 6 bond lengths in graphene's holes (1.2% off on average; 4 are EXAFS fits of N-doped carbon powders) and on adatoms' sites and magnetism (5 of 6 right, but not Co's site). The search can miss a lower path or minimum. A second one, with other random starts and twice the effort, moved 5 of 58 random cases' barriers by over 0.1 eV: one down by 0.4 eV (53%), and four up by 8 to 14%. Another learned potential led DFT to a barrier over 0.1 eV lower in 2 of 27 (by 4 to 5%), and to such a deeper minimum in 1 of 28 (by 7% of its binding). Cells about twice as large moved 10 barriers by 0.05 eV on average (1.5% of their mean, but 45% of the smallest), and their binding energies by up to 7%, though the cases that depend most on the k-mesh weren't among them. In 4 cases VASP, on the same structures, differed by up to 0.02 eV in the barrier (at most 8%) and up to 0.13 eV in the binding energy (29% of that one)."], "members": [{"member": "monolayer 1H-MoSe₂", "note": "In r²SCAN+rVV10 the cell's moment is 2 μB at the upper landing and 0 at the top, so the barrier assumes that the spin changes freely on the way.", "r²SCAN+rVV10": 4.17, "HSE06+rVV10": 3.9, "rev-vdW-DF2": 4.11, "RPBE": 3.8}, {"member": "monolayer 1H-MoS₂", "note": "In r²SCAN+rVV10 the cell's moment is 2 μB at the upper landing and 0 at the top, so the barrier assumes that the spin changes freely on the way. The finer k-mesh moved r²SCAN+rVV10's binding energy from 2.92 to 2.66 eV, so it probably depends on the cell's size too. On that mesh the guest leaves a band partly filled, which at this coverage costs an energy that a lone atom wouldn't pay.", "r²SCAN+rVV10": 6.48, "HSE06+rVV10": 6.11, "rev-vdW-DF2": 6.12, "RPBE": 6.35}, {"member": "monolayer 1H-MoTe₂", "r²SCAN+rVV10": 3.51, "HSE06+rVV10": 3.36, "rev-vdW-DF2": 3.42, "RPBE": 3.32}, {"member": "monolayer 1H-TaS₂", "rev-vdW-DF2": 5.37, "r²SCAN+rVV10": 5.66, "RPBE": 5.18}, {"member": "monolayer 1H-WSe₂", "note": "In r²SCAN+rVV10 the cell's moment is 2 μB at the upper landing and 0 at the top, so the barrier assumes that the spin changes freely on the way.", "r²SCAN+rVV10": 4.59, "HSE06+rVV10": 4.5, "rev-vdW-DF2": 4.68, "RPBE": 4.49}, {"member": "monolayer 1H-WS₂", "note": "In r²SCAN+rVV10 the cell's moment is 2 μB at the upper landing and 0 at the top, so the barrier assumes that the spin changes freely on the way.", "r²SCAN+rVV10": 7.22, "HSE06+rVV10": 7.03, "rev-vdW-DF2": 7.14, "RPBE": 7.45}], "agreement": {"margin": 0.1, "all methods": {"on_each_member's_sign": {"agree": 6, "disagree": 0}, "on_each_pair's_order": {"agree": 15, "disagree": 0}}, "rev-vdW-DF2 against r²SCAN+rVV10": {"on_each_member's_sign": {"agree": 6, "disagree": 0}, "on_each_pair's_order": {"agree": 15, "disagree": 0}, "mean_difference": -0.132, "mean_absolute_difference_as_percent_of_the_mean_size": 3.1, "mean_absolute_difference_in_changes_between_members_as_percent_of_their_mean_size": 11.1}, "RPBE against r²SCAN+rVV10": {"on_each_member's_sign": {"agree": 6, "disagree": 0}, "on_each_pair's_order": {"agree": 15, "disagree": 0}, "mean_difference": -0.173, "mean_absolute_difference_as_percent_of_the_mean_size": 4.7, "mean_absolute_difference_in_changes_between_members_as_percent_of_their_mean_size": 16.6}, "HSE06+rVV10 against r²SCAN+rVV10": {"on_each_member's_sign": {"agree": 5, "disagree": 0}, "on_each_pair's_order": {"agree": 10, "disagree": 0}, "mean_difference": -0.214, "mean_absolute_difference_as_percent_of_the_mean_size": 4.1, "mean_absolute_difference_in_changes_between_members_as_percent_of_their_mean_size": 7.0}}}, {"quantity": "the atom's binding energy in the deepest minimum that was found at the opening with the sheet's atoms in their places, from the free atom (positive where it binds), in eV", "methods_and_checks": ["Plane-wave PAW DFT in our DFT code, on a neutral, free-standing sheet. r²SCAN+rVV10 (in TaS₂ and NbS₂, rev-vdW-DF2) relaxed the minima and paths, which the learned potential PET-MAD-S 1.6 proposed, and the other functionals are single points at its structures. The barriers are unchecked, as we found no measured one for a metal's passage through a known opening. Against related measurements, mostly on supported sheets or bulk crystals, r²SCAN+rVV10 missed two of our marks. Taking a top under the free atom's energy plus 0.3 eV as passable, it gave 4 of 5 reported outcomes (3 of them inferred with DFT's help), but not the only one that was blocked, Au at bilayer silica. For K on graphene it gave a binding 46% (0.46 eV) stronger, and a height just over 7% lower, than those on graphite, against marks of 25% and 7%. It met our marks on 6 bond lengths in graphene's holes (1.2% off on average; 4 are EXAFS fits of N-doped carbon powders) and on adatoms' sites and magnetism (5 of 6 right, but not Co's site). The search can miss a lower path or minimum. A second one, with other random starts and twice the effort, moved 5 of 58 random cases' barriers by over 0.1 eV: one down by 0.4 eV (53%), and four up by 8 to 14%. Another learned potential led DFT to a barrier over 0.1 eV lower in 2 of 27 (by 4 to 5%), and to such a deeper minimum in 1 of 28 (by 7% of its binding). Cells about twice as large moved 10 barriers by 0.05 eV on average (1.5% of their mean, but 45% of the smallest), and their binding energies by up to 7%, though the cases that depend most on the k-mesh weren't among them. In 4 cases VASP, on the same structures, differed by up to 0.02 eV in the barrier (at most 8%) and up to 0.13 eV in the binding energy (29% of that one)."], "members": [{"member": "monolayer 1H-MoSe₂", "r²SCAN+rVV10": 2.61, "HSE06+rVV10": 2.39, "rev-vdW-DF2": 2.15, "RPBE": 1.45}, {"member": "monolayer 1H-MoS₂", "note": "The finer k-mesh moved r²SCAN+rVV10's binding energy from 2.92 to 2.66 eV, so it probably depends on the cell's size too. On that mesh the guest leaves a band partly filled, which at this coverage costs an energy that a lone atom wouldn't pay.", "r²SCAN+rVV10": 2.66, "HSE06+rVV10": 2.47, "rev-vdW-DF2": 2.05, "RPBE": 1.34}, {"member": "monolayer 1H-MoTe₂", "r²SCAN+rVV10": 3.06, "HSE06+rVV10": 3.19, "rev-vdW-DF2": 2.39, "RPBE": 1.73}, {"member": "monolayer 1H-TaS₂", "rev-vdW-DF2": 5.3, "r²SCAN+rVV10": 5.69, "RPBE": 4.66}, {"member": "monolayer 1H-WSe₂", "r²SCAN+rVV10": 1.96, "HSE06+rVV10": 1.7, "rev-vdW-DF2": 1.6, "RPBE": 0.85}, {"member": "monolayer 1H-WS₂", "r²SCAN+rVV10": 1.99, "HSE06+rVV10": 1.69, "rev-vdW-DF2": 1.62, "RPBE": 0.88}], "agreement": {"margin": 0.1, "all methods": {"on_each_member's_sign": {"agree": 6, "disagree": 0}, "on_each_pair's_order": {"agree": 13, "disagree": 0}}, "rev-vdW-DF2 against r²SCAN+rVV10": {"on_each_member's_sign": {"agree": 6, "disagree": 0}, "on_each_pair's_order": {"agree": 13, "disagree": 0}, "mean_difference": -0.477, "mean_absolute_difference_as_percent_of_the_mean_size": 15.9, "mean_absolute_difference_in_changes_between_members_as_percent_of_their_mean_size": 10.7}, "RPBE against r²SCAN+rVV10": {"on_each_member's_sign": {"agree": 6, "disagree": 0}, "on_each_pair's_order": {"agree": 13, "disagree": 0}, "mean_difference": -1.18, "mean_absolute_difference_as_percent_of_the_mean_size": 39.3, "mean_absolute_difference_in_changes_between_members_as_percent_of_their_mean_size": 9.9}, "HSE06+rVV10 against r²SCAN+rVV10": {"on_each_member's_sign": {"agree": 5, "disagree": 0}, "on_each_pair's_order": {"agree": 8, "disagree": 0}, "mean_difference": -0.168, "mean_absolute_difference_as_percent_of_the_mean_size": 9.0, "mean_absolute_difference_in_changes_between_members_as_percent_of_their_mean_size": 32.4}}}]}